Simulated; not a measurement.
{"formula": "BaPbAl4O8", "space_group": "Imm2", "property": "refractive index and optical absorption", "method": {"name": "r²SCAN with spin–orbit coupling, by independent particles, with the shift that would give HSE06's gap without the coupling, and without excitons, local fields or phonons", "program": "dft", "known_error": "In our tests it missed 15 measured gaps of compounds of Tl, Pb or Bi by 0.4 eV on average, mostly too low, and eight refractive indices were 4% too high."}, "notes": ["Each transition is smeared by 0.1 eV, which limits how well an onset is placed.", "The remaining notes are on the crystal's structure and ground state.", "The gap in r²SCAN is typically 20 to 30% too narrow, by our tests.", "With spin–orbit coupling a gap in r²SCAN is usually too narrow, so it needn't be nearer the real one than the gap without."], "structure": {"cell": {"a": 8.387, "b": 9.204, "c": 5.088}, "sites": [["Ba", "2a", 0, 0, 0], ["Pb", "2b", 0, 0.5, 0.4438], ["Al", "8e", 0.2031, 0.335, 0.9668], ["O", "4c", 0.211, 0, 0.5719], ["O", "4d", 0, 0.3342, 0.0495], ["O", "8e", 0.2229, 0.3204, 0.6243]], "relaxed_in": "r²SCAN", "starting_structure": "a calculated one, made by putting other elements into a structure from the Materials Project or the Crystallography Open Database and relaxing it with the learned potential PET-OMat"}, "values": {"refractive_index_at_long_wavelengths": 1.81, "electronic_permittivity": 3.27, "refractive_index_at_589_nm": 1.84, "refractive_index_at_589_nm_by_polarisation": {"along a": 1.84, "along b": 1.84, "along c": 1.85}, "birefringence_at_long_wavelengths": 0.012, "birefringence_at_589_nm": 0.014, "abbe_number": 33, "onset_of_direct_absorption_at_1_per_μm_eV": 5.18, "onset_above_band_gap_eV": 0.02, "onset_of_direct_absorption_at_10_per_μm_eV": 5.19, "direct_absorption_at_589_nm_per_μm": 0, "efficiency_of_an_ideal_solar_cell_0.5_μm_thick_by_direct_absorption_percent": 0.0}, "ground_state": {"method": "r²SCAN", "program": "dft", "energy_above_hull_meV_per_atom": 17, "magnetic_order": "none"}, "notes_on_the_results": {"notes": ["Every transition is moved up by 0.79 eV, which without the coupling would make the least direct gap 5.74 eV, as in HSE06. The coupling narrows r²SCAN's least direct gap by 0.56 eV, to 4.39 eV, which the shift makes 5.18 eV. It narrows r²SCAN's band gap by 0.51 eV, and the same change turns the 5.67 eV in HSE06 into 5.15 eV.", "Up to 12 eV, the mean ε₂, smoothed by 0.1 eV, has peaks of 3.4 at 5.4 eV, 3.5 at 6.6 eV and 3.3 at 7.6 eV.", "Without the coupling, by the same functional and shift, absorption would reach 1 per μm at 5.74 eV, which is 0.07 eV above its band gap of 5.67 eV; the index at 589 nm would be 1.82; the Abbe number would be 37.7; a film's efficiency would be 0.0%."]}, "run_times": {"this_property": ["r²SCAN single point (14 atoms, 45 k-points): 14 s on 4 vCPUs (Intel Xeon).", "HSE06 single point with band energies (14 atoms, 32 k-points, bands at 3 k-points): 14 s on 16 vCPUs (Intel Xeon).", "r²SCAN+SOC single point with band energies (14 atoms, 45 k-points, with a search for the band edges over many further k-points): 9 s on 16 vCPUs (AMD EPYC).", "r²SCAN+SOC single point with independent-particle optics (14 atoms, 108 k-points, 6,912-point k-mesh for the optics, 180 bands): 12 min on 16 vCPUs (AMD EPYC).", "r²SCAN single point with independent-particle optics (14 atoms, 108 k-points, 6,912-point k-mesh for the optics, 90 bands): 1.7 min on 16 vCPUs (AMD EPYC).", "r²SCAN single point with independent-particle optics (14 atoms, 96 k-points, 48-point k-mesh for the optics, 90 bands, k·p interpolation between the k-points): 66 s on 4 vCPUs (Intel Xeon).", "Together these used 3.8 vCPU-hours."]}}